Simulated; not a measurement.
{"formula": "K3Bi", "space_group": "Fm-3m", "property": "band gap", "method": {"name": "HSE06, without phonons or spin–orbit coupling, but for the values that name the coupling", "program": "dft", "known_error": "In our tests on 56 compounds of Tl, Pb or Bi, HSE06 without spin–orbit coupling missed the measured gap by 0.5 eV on average, and was usually too wide."}, "notes": ["The change that spin–orbit coupling makes to the gap is from HSE06 made self-consistent with it.", "The gap with the coupling is the one to compare with measurement.", "In our tests on 16 gaps under 4 eV, HSE06 with the coupling was 0.2 eV narrower than measured on average, and it can be 1 eV narrower in an ionic crystal.", "The remaining notes are on the crystal's structure and ground state.", "The ground state's two gaps alone don't show whether spin–orbit coupling has inverted the bands."], "caution": "Some of these results are doubtful; see the notes after them.", "structure": {"cell": {"a": 8.528}, "sites": [["K", "4a", 0, 0, 0], ["K", "8c", 0.25, 0.25, 0.25], ["Bi", "4b", 0.5, 0.5, 0.5]], "relaxed_in": "r²SCAN+rVV10", "starting_structure": "a calculated one from the Materials Project"}, "values": {"band_gap_eV": 0.78, "gap_type": "direct", "valence_top_at": "Γ", "conduction_bottom_at": "Γ", "least_direct_gap_eV": 0.78, "band_gap_with_spin_orbit_eV": 0.3, "least_direct_gap_with_spin_orbit_eV": 0.3}, "ground_state": {"method": "r²SCAN+rVV10", "program": "dft", "energy_above_hull_meV_per_atom": 0, "band_gap_eV": 0.79, "band_gap_with_spin_orbit_eV": 0.38, "magnetic_order": "none"}, "notes_on_the_results": {"notes": ["In so narrow a gap the coupling may have inverted the bands, which this calculation doesn't check."]}, "run_times": {"this_property": ["HSE06 single point with band energies (4 atoms, 5×5×5 k-mesh, bands at 3 k-points): 10 s on 16 vCPUs (AMD EPYC).", "HSE06+SOC single point (4 atoms, 5×5×5 k-mesh): 58 s on 16 vCPUs (Intel Xeon).", "Together these used 18 vCPU-minutes."]}}